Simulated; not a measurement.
{"formula": "LaMg2Rh2", "space_group": "I4/mmm", "property": "Bader charges", "method": {"name": "r²SCAN, with Bader's analysis of the density", "program": "our DFT code", "known_error": "In our tests on over 100 crystals, our DFT code's and VASP's mean charges of an element differed by 0.01 e in the median, and by about 0.3 e at most, in perchlorates, where our DFT code's match a calculation with all the electrons."}, "notes": ["A Bader charge is not an oxidation state: in a salt it's usually smaller, and in an alloy it also counts how the atoms share the space.", "Our own script averages the atoms' charges, and gives any maximum of the density on a bond between two like atoms of a non-metal or metalloid to those atoms.", "Electrons between the atoms, as in an electride, count as an atom's unless the density has a maximum there."], "structure": {"cell": {"a": 4.151, "c": 11.855}, "sites": [["La", "2a", 0, 0, 0], ["Mg", "4d", 0, 0.5, 0.25], ["Rh", "4e", 0, 0, 0.3927]], "relaxed_in": "r²SCAN", "starting_structure": "a calculated one from the Alexandria database"}, "values": {"mean_charges_e": {"La": 1.52, "Mg": 1.46, "Rh": -2.22}, "mean_basin_volumes_Å3": {"La": 22.4, "Mg": 6.7, "Rh": 33.1}}, "ground_state": {"method": "r²SCAN", "program": "our DFT code", "energy_above_hull_meV_per_atom": 57, "magnetic_order": "none"}, "notes_on_the_results": {"notes": ["The remaining notes are on the crystal's structure and ground state.", "Another structure of this formula, one from Alexandria in space group P4/mbm, lies 11 meV per atom below the crystal."]}, "run_times": {"this_property": ["Our DFT code, r²SCAN single point with Bader charges (5 atoms, 864 k-points): 19 s on 4 vCPUs (Intel Xeon)."]}}